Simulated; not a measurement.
{"series": "MoO2Cl2* → MoO2Cl* + Cl* on Mo(110)", "what_changes": "the layer that covers the face", "about": "These values are gathered from the members' own records, and the series may have further members that aren't given here. A pair of members is compared in the methods that have both. The methods disagree on it if two put it in opposite orders, each by more than any stated margin, and it's otherwise too close to tell if one is within that margin. Signs are counted likewise. A percentage is null where the mean size is within the margin. Agreement between methods doesn't show that they're right.", "quantities": [{"quantity": "the top above the free molecule, in eV", "methods_and_checks": ["Plane-wave PAW DFT. rev-vdW-DF2 made the structures and vibrations, from starts that learned potentials proposed, and r²SCAN+rVV10, optB88-vdW and RPBE are single points on those structures. optB88-vdW is close kin to rev-vdW-DF2, so their agreement shows little. RPBE has no dispersion, so it binds large fragments too weakly, to the slab and to each other. A star marks what is adsorbed. Energies are electronic, with no zero-point energy unless they say so. PET-MAD ran with D3 dispersion. A covered cell keeps its whole layer, and no barrier to getting through that is counted. Against 15 barriers of small molecules on Ru, Rh, Ir and NiAl, derived from measurements (three are those of functionals that match molecular beams, one of them RPBE), the mean absolute error was 0.41 eV (46% of the mean size) in rev-vdW-DF2, 0.50 (55%) in r²SCAN+rVV10, 0.35 (39%) in optB88-vdW and 0.16 (18%) in RPBE. On average rev-vdW-DF2 put the 7 from the gas 0.56 eV (77%) too low, the 5 splittings on the surface 0.29 eV (31%) too low and the 3 recombinations 0.28 eV (22%) too high. In rev-vdW-DF2, 29 differences between them of over 0.2 eV (0.87 on average) were 58% off, and 86% had the right sign. So rev-vdW-DF2 missed our pass mark (0.2 eV and 25%, with differences under 50% off and 85% right in sign). RPBE met it. Trends between faces are barely tested. No measured case had a halogen, a precursor or a large ligand, or was on Mo or a silicide. That check is of clean faces. Among spectators only two values were checked, water's binding among O on Ru and CO's barrier to burning among O on Rh (with 0.44 of a layer, against the measured 0.5), and the mean absolute error was 0.18 eV (20% of the mean size) in rev-vdW-DF2, 0.33 (37%) in r²SCAN+rVV10, 0.18 (21%) in optB88-vdW and 0.27 (30%) in RPBE. These are too few for a pass."], "members": [{"member": "none", "rev-vdW-DF2": -4.68, "r²SCAN+rVV10": -5.19, "optB88-vdW": -4.69, "RPBE": -2.68}, {"member": "C2H5*, 4 in the cell, or 3.6 a nm²", "note": "On the lowest proposed path DFT found no saddle, and its products relaxed straight back to the reactants. The path may rise further, so the barrier is a lower bound for it. Its own record lists doubts.", "rev-vdW-DF2": -4.33, "r²SCAN+rVV10": -4.89, "optB88-vdW": -4.46, "RPBE": -2.1}, {"member": "CH3*, 4 in the cell, or 3.6 a nm²", "note": "Its own record lists doubts.", "rev-vdW-DF2": -4.16, "r²SCAN+rVV10": -4.7, "optB88-vdW": -4.25, "RPBE": -2.01}, {"member": "Cl*, 6 in the cell, or 5.3 a nm²", "note": "Its own record lists doubts. ", "rev-vdW-DF2": -3.43, "r²SCAN+rVV10": -3.94, "optB88-vdW": -3.41, "RPBE": -1.16}, {"member": "H*, 6 in the cell, or 5.3 a nm²", "note": "Its own record lists doubts.", "rev-vdW-DF2": -4.45, "r²SCAN+rVV10": -5.01, "optB88-vdW": -4.43, "RPBE": -2.35}, {"member": "O*, 7 in the cell, or 6.2 a nm²", "note": "On the lowest proposed path DFT found no saddle, and its products relaxed straight back to the reactants. The path may rise further, so the barrier is a lower bound for it. Its own record lists doubts. ", "rev-vdW-DF2": -3.86, "r²SCAN+rVV10": -4.39, "optB88-vdW": -3.78, "RPBE": -1.8}, {"member": "CH3*, 8 in the cell, or 7.1 a nm²", "note": "Its own record lists doubts. ", "rev-vdW-DF2": -2.54, "r²SCAN+rVV10": -3.17, "optB88-vdW": -2.46, "RPBE": 0.0}, {"member": "CO*, 8 in the cell, or 7.1 a nm²", "note": "Its own record lists doubts.", "rev-vdW-DF2": -3.69, "r²SCAN+rVV10": -4.16, "optB88-vdW": -3.75, "RPBE": -1.06}, {"member": "NH*, 8 in the cell, or 7.1 a nm²", "note": "Its own record lists doubts. ", "rev-vdW-DF2": -4.16, "r²SCAN+rVV10": -4.58, "optB88-vdW": -4.07, "RPBE": -1.92}, {"member": "Cl*, 9 in the cell, or 8.0 a nm²", "note": "Its own record lists doubts. ", "rev-vdW-DF2": -1.04, "r²SCAN+rVV10": -1.48, "optB88-vdW": -0.91, "RPBE": 1.7}, {"member": "CO*, 12 in the cell, or 10.7 a nm²", "note": "On the lowest proposed path DFT found no saddle, and its start relaxed straight to the products. Its own record lists doubts. ", "r²SCAN+rVV10": -2.43, "optB88-vdW": -1.42, "RPBE": 1.8}, {"member": "H*, 12 in the cell, or 10.7 a nm²", "note": "Its own record lists doubts.", "rev-vdW-DF2": -3.51, "r²SCAN+rVV10": -3.98, "optB88-vdW": -3.48, "RPBE": -1.54}, {"member": "NH*, 12 in the cell, or 10.7 a nm²", "note": "On the lowest proposed path DFT couldn't converge this step's saddle, so the barrier is only an estimate, which may be too high or too low. Its own record lists doubts. ", "rev-vdW-DF2": -1.88, "r²SCAN+rVV10": -2.3, "optB88-vdW": -1.87, "RPBE": 0.24}, {"member": "O*, 12 in the cell, or 10.7 a nm²", "note": "Its own record lists doubts. ", "rev-vdW-DF2": -2.66, "r²SCAN+rVV10": -3.17, "optB88-vdW": -2.58, "RPBE": -0.48}, {"member": "Si*, 12 in the cell, or 10.7 a nm²", "note": "Its own record lists doubts.", "r²SCAN+rVV10": -2.37, "optB88-vdW": -1.86, "RPBE": -0.64}, {"member": "Al*, 16 in the cell, or 14.3 a nm²", "note": "Its own record lists doubts.", "rev-vdW-DF2": -3.33, "r²SCAN+rVV10": -3.91, "optB88-vdW": -3.54, "RPBE": -1.71}, {"member": "Zn*, 16 in the cell, or 14.3 a nm²", "note": "Its own record lists doubts.", "rev-vdW-DF2": -1.09, "r²SCAN+rVV10": -1.61, "optB88-vdW": -1.22, "RPBE": 0.18}, {"member": "B*, 26 in the cell, or 23.2 a nm²", "note": "Its own record lists doubts.", "rev-vdW-DF2": -1.35, "r²SCAN+rVV10": -1.34, "optB88-vdW": -1.39, "RPBE": 0.22}]}]}